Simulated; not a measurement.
{"formula": "MoS2", "space_group": "P6_3/mmc", "property": "large polarons", "method": {"name": "r²SCAN+rVV10, by Fröhlich's model and Feynman's solution of it, from the band masses, the Born charges and the vibrations at Γ, with the response to a field in r²SCAN", "program": "dft", "known_error": "In our tests on six simple semiconductors and halides, the electrons' coupling lay within 20% of the value that follows from measurements in five (listed by Devreese, arXiv:cond-mat/0004497) and was half of it in CuCl (whose measured phonon we took from memory), and holes, edges of d or f bands and compounds of Pb, Bi or Po weren't tested."}, "notes": ["Masses are in electron masses, at the polar phonons' energy from each band edge, and α is the Fröhlich coupling. The model leaves out short-range forces, which can trap a carrier whatever its α.", "Here k is in the reciprocal vectors of the cell that is given."], "caution": "Some of these results are doubtful; see the notes after them.", "structure": {"cell": {"a": 3.173, "c": 12.435}, "sites": [["Mo", "2c", "1/3", "2/3", 0.25], ["S", "4f", "1/3", "2/3", 0.6249]], "relaxed_in": "r²SCAN+rVV10", "starting_structure": "a measured one from the Crystallography Open Database"}, "values": {"electron_frohlich_coupling": 0.009, "electron_polaron_binding_meV": 0.43, "electron_polaron_mass_m_e": 0.64, "hole_frohlich_coupling": 0.009, "hole_polaron_binding_meV": 0.47, "hole_polaron_mass_m_e": 0.75, "mean_longitudinal_polar_phonon_meV": 50}, "ground_state": {"method": "r²SCAN+rVV10", "program": "dft", "energy_above_hull_meV_per_atom": 0, "magnetic_order": "none"}, "notes_on_the_results": {"notes": ["ε∞ is 11.72 and ε₀ is 11.8, and 1/ε∞ − 1/ε₀, as a mean over directions, is 0.000656. The longitudinal polar modes that screen most lie between 48 and 58 meV.", "Electrons, at a point near k = (0.18, 0.18, 0): the conductivity mass is 0.64, and α uses ⟨√m⟩² = 0.65. Summed over the polar modes, α is 0.01, and with a mean phonon of 50 meV the length √(ħ/2mω) is 10.9 Å. The polaron is bound by 0.43 meV, and its mass is 0.64. Another valley, 0.06 eV further from the gap, is left out.", "Holes, at Γ: the conductivity mass is 0.75, and α uses ⟨√m⟩² = 0.75. Summed over the polar modes, α is 0.01, and with a mean phonon of 50 meV the length √(ħ/2mω) is 10.1 Å. The polaron is bound by 0.47 meV, and its mass is 0.75.", "With so narrow a calculated gap, ε∞ and a light band's mass can be far off, and the polarons' values with them.", "The remaining notes are on the crystal's structure and ground state.", "At its size, the gap in r²SCAN+rVV10 is typically 20 to 40% too narrow, by our tests, and can be under half the real one."]}, "run_times": {"this_property": ["r²SCAN+rVV10 finite-difference Γ-point phonons with their ground state (6 atoms, 243 k-points): 39 s on 16 vCPUs (AMD EPYC).", "r²SCAN DFPT permittivity and Born charges with their ground state (6 atoms, 243 k-points, 400-point k-mesh for the field's response in a reduced basis): 81 s on 4 vCPUs (Intel Xeon).", "r²SCAN+rVV10 single point with band energies, 6 runs (6 atoms, 98 k-points): from 4 s (bands at 11 k-points) to 11 s (bands at 1 k-point) on 4 vCPUs, summing to 41 s.", "Together these used 19 vCPU-minutes."]}}